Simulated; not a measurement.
{"formula": "Sr6Co5O15", "space_group": "C2", "property": "phonon spectrum", "method": {"name": "harmonic phonons by finite displacements in r²SCAN+U", "program": "The DFT code for the forces and phonopy 4.13 for the interpolation, with our own scripts for the force constants and sums", "known_error": "In our tests of r²SCAN on magnetic insulators, mostly with a U, the highest optical frequency at Γ, without any longitudinal shift, was typically 1% from the measured one and at worst 35% (17 crystals), and the entropy, which lacks the spins' part, up to 22% too low (4)."}, "notes": ["The force constants are from frozen waves at 6 distinct wavevectors, on a superlattice that is at least 13 Å across.", "The LO–TO splitting is from Born charges and ε∞ found by perturbation theory with PBEsol+U, on the crystal as relaxed in PBEsol+U, with a U of 3.32 eV on Co, so the longitudinal modes and the highest frequency are less sure than the rest.", "The sums over the modes are given whether or not the crystal survives to each temperature, and leave out anharmonicity, thermal expansion and the spins' part.", "The forces are those of its calculated ferrimagnetic order at 0 K.", "An instability between the calculated wavevectors could be missed, as could a weak one to a uniform strain.", "The Debye temperature is that of a Debye spectrum with the same mean frequency, and can lie far from the usual one, which rests on the sound waves.", "The dispersion's lines are in the reciprocal axes of the conventional cell, and run from Γ up to the wave that doubles the primitive cell. A point with * is interpolated, which is least sure for the lowest branches, and can make a real mode imaginary. At ζ = 0 the longitudinal modes have their shift for that direction.", "Wavevectors q are in the reciprocal axes of the conventional cell.", "The remaining notes are on the crystal's structure and ground state.", "In our tests on oxides, the gap in r²SCAN with a U missed measured ones by 0.5 eV on average, and was about as often too wide as too narrow.", "r²SCAN+U can choose the wrong magnetic order, or give one to a crystal that really has none.", "With a U, an order of the d orbitals can distort a crystal far more than it really does."], "caution": "Some of these results are doubtful; see the notes after them.", "values": {"has_imaginary_modes": false, "highest_frequency_cm-1": 681, "optical_frequencies_at_gamma_cm-1": [37, 87, 96, 101, 103, 109, 122, 126, 127, 137, 142, 144, 159, 163, 169, 171, 172, 185, 185, 186, 190, 193, 203, 207, 226, 237, 241, 246, 252, 281, 283, 284, 308, 346, 352, 353, 371, 374, 383, 390, 399, 414, 419, 433, 438, 438, 447, 447, 449, 451, 459, 461, 471, 475, 480, 484, 516, 524, 534, 536, 540, 545, 549, 552, 555, 560, 566, 568, 580, 580, 594, 609, 611, 644, 671], "frequencies_at_zone_boundary_cm-1": {"q = (1/2, 1/2, 1/2)": [51, 76, 85, 89, 94, 97, 103, 105, 106, 108, 120, 123, 130, 137, 144, 150, 153, 160, 175, 180, 180, 183, 193, 196, 202, 208, 211, 228, 239, 249, 252, 257, 271, 282, 286, 304, 345, 351, 354, 368, 377, 389, 394, 402, 409, 420, 424, 433, 440, 443, 448, 449, 452, 458, 461, 470, 473, 478, 487, 517, 519, 523, 532, 536, 541, 546, 561, 564, 568, 575, 581, 586, 599, 609, 619, 643, 655, 678], "q = (1, 0, 0)": [53, 74, 89, 90, 94, 94, 104, 105, 107, 110, 114, 125, 133, 135, 144, 148, 155, 156, 178, 179, 180, 187, 187, 195, 200, 205, 212, 229, 243, 248, 253, 262, 269, 282, 285, 303, 346, 349, 353, 366, 375, 389, 392, 406, 411, 418, 421, 435, 438, 446, 446, 450, 453, 461, 461, 468, 475, 480, 484, 515, 525, 528, 535, 537, 537, 548, 555, 561, 569, 584, 584, 590, 595, 610, 616, 639, 648, 676], "q = (0, 0, 1/2)": [61, 66, 76, 80, 90, 95, 103, 109, 113, 119, 123, 128, 131, 133, 144, 151, 156, 165, 167, 170, 175, 180, 188, 199, 203, 209, 214, 215, 226, 229, 245, 269, 282, 294, 294, 329, 332, 348, 362, 370, 374, 389, 396, 397, 405, 409, 424, 430, 433, 443, 443, 451, 460, 464, 470, 476, 480, 483, 503, 515, 519, 527, 535, 538, 539, 546, 552, 557, 568, 578, 581, 584, 591, 605, 611, 642, 663, 669], "q = (1/2, 1/2, 0)": [64, 67, 74, 80, 91, 97, 102, 109, 115, 120, 122, 125, 133, 139, 145, 151, 154, 158, 168, 173, 174, 179, 189, 200, 202, 206, 210, 220, 224, 228, 246, 269, 282, 294, 296, 318, 339, 350, 364, 370, 374, 388, 388, 398, 406, 413, 422, 431, 435, 443, 447, 450, 459, 462, 468, 475, 481, 482, 508, 516, 518, 526, 534, 537, 541, 544, 555, 566, 570, 574, 579, 585, 598, 605, 614, 632, 652, 668], "q = (1, 0, 1/2)": [73, 84, 92, 95, 98, 100, 102, 113, 120, 122, 126, 128, 133, 136, 142, 146, 147, 156, 164, 170, 174, 182, 197, 197, 200, 204, 206, 217, 220, 225, 247, 269, 286, 294, 297, 327, 342, 352, 360, 374, 376, 386, 393, 396, 401, 409, 411, 426, 435, 442, 443, 452, 460, 460, 468, 470, 473, 478, 492, 512, 517, 524, 526, 528, 532, 537, 550, 558, 579, 598, 599, 603, 607, 612, 614, 628, 655, 681]}, "dispersion_cm-1": {"(ζ, 0, 0)": {"ζ = 0": [0, 0, 0, 53, 87, 96, 101, 103, 114, 123, 126, 127, 137, 142, 145, 160, 164, 169, 171, 173, 185, 186, 186, 190, 203, 203, 212, 227, 237, 241, 246, 252, 281, 283, 284, 308, 346, 352, 353, 371, 374, 383, 391, 399, 416, 419, 433, 438, 441, 447, 447, 449, 451, 461, 466, 471, 480, 482, 516, 522, 524, 534, 536, 540, 549, 551, 555, 560, 566, 566, 577, 580, 588, 594, 609, 616, 646, 671], "ζ = 1/2*": [49, 51, 73, 87, 92, 98, 102, 106, 109, 117, 125, 132, 133, 140, 145, 153, 155, 165, 168, 172, 174, 184, 192, 194, 200, 203, 210, 211, 224, 228, 245, 270, 282, 293, 296, 318, 340, 350, 365, 372, 374, 386, 388, 399, 402, 415, 421, 432, 435, 444, 448, 450, 460, 464, 468, 474, 479, 482, 506, 516, 521, 531, 531, 534, 540, 550, 556, 566, 572, 572, 579, 586, 590, 604, 615, 624, 652, 670], "ζ = 1": [53, 74, 89, 90, 94, 94, 104, 105, 107, 110, 114, 125, 133, 135, 144, 148, 155, 156, 178, 179, 180, 187, 187, 195, 200, 205, 212, 229, 243, 248, 253, 262, 269, 282, 285, 303, 346, 349, 353, 366, 375, 389, 392, 406, 411, 418, 421, 435, 438, 446, 446, 450, 453, 461, 461, 468, 475, 480, 484, 515, 525, 528, 535, 537, 537, 548, 555, 561, 569, 584, 584, 590, 595, 610, 616, 639, 648, 676]}, "(0, ζ, 0)": {"ζ = 0": [0, 0, 0, 37, 87, 98, 101, 103, 109, 122, 126, 127, 137, 143, 144, 159, 163, 169, 171, 172, 185, 186, 188, 193, 197, 207, 226, 237, 241, 243, 248, 260, 281, 283, 284, 308, 346, 353, 353, 371, 374, 383, 390, 399, 414, 420, 433, 438, 439, 447, 447, 449, 452, 459, 462, 472, 475, 480, 484, 516, 524, 534, 540, 540, 545, 552, 553, 560, 566, 568, 580, 580, 585, 608, 611, 633, 644, 671], "ζ = 1/2*": [42, 51, 62, 89, 89, 98, 99, 102, 107, 119, 121, 131, 137, 137, 142, 149, 152, 161, 165, 176, 177, 185, 194, 197, 200, 208, 228, 238, 240, 246, 251, 257, 276, 281, 284, 304, 346, 351, 353, 371, 374, 388, 389, 407, 410, 417, 426, 437, 438, 446, 446, 450, 452, 459, 463, 470, 477, 481, 486, 516, 523, 535, 535, 537, 542, 547, 554, 564, 566, 578, 582, 586, 592, 610, 610, 640, 645, 672], "ζ = 1": [53, 74, 89, 90, 94, 94, 104, 105, 107, 110, 114, 125, 133, 135, 144, 148, 155, 156, 178, 179, 180, 187, 187, 195, 200, 205, 212, 229, 243, 248, 253, 262, 269, 282, 285, 303, 346, 349, 353, 366, 375, 389, 392, 406, 411, 418, 421, 435, 438, 446, 446, 450, 453, 461, 461, 468, 475, 480, 484, 515, 525, 528, 535, 537, 537, 548, 555, 561, 569, 584, 584, 590, 595, 610, 616, 639, 648, 676]}, "(0, 0, ζ)": {"ζ = 0": [0, 0, 0, 44, 88, 96, 101, 103, 111, 123, 126, 127, 137, 142, 145, 160, 163, 169, 171, 173, 185, 186, 186, 190, 203, 207, 224, 229, 237, 243, 246, 252, 281, 283, 284, 310, 346, 352, 353, 371, 375, 383, 390, 399, 415, 419, 433, 438, 439, 447, 447, 449, 451, 461, 466, 471, 480, 482, 495, 517, 524, 534, 536, 540, 549, 552, 555, 559, 566, 567, 576, 580, 586, 594, 609, 629, 656, 671], "ζ = 1/4*": [37, 44, 57, 67, 92, 93, 99, 102, 112, 118, 125, 128, 134, 138, 148, 158, 160, 167, 168, 173, 182, 182, 187, 195, 201, 208, 220, 223, 231, 233, 249, 266, 271, 280, 304, 326, 340, 344, 349, 367, 383, 390, 394, 401, 411, 412, 420, 433, 436, 445, 447, 450, 460, 464, 468, 473, 477, 483, 499, 517, 521, 529, 534, 540, 542, 550, 554, 561, 564, 575, 579, 581, 589, 603, 607, 636, 660, 670], "ζ = 1/2": [61, 66, 76, 80, 90, 95, 103, 109, 113, 119, 123, 128, 131, 133, 144, 151, 156, 165, 167, 170, 175, 180, 188, 199, 203, 209, 214, 215, 226, 229, 245, 269, 282, 294, 294, 329, 332, 348, 362, 370, 374, 389, 396, 397, 405, 409, 424, 430, 433, 443, 443, 451, 460, 464, 470, 476, 480, 483, 503, 515, 519, 527, 535, 538, 539, 546, 552, 557, 568, 578, 581, 584, 591, 605, 611, 642, 663, 669]}}, "density_of_states": {"bin_width_cm-1": 40, "percent_of_modes": [0, 3, 9, 9, 9, 7, 5, 3, 4, 6, 7, 11, 4, 9, 7, 4, 3, 0]}, "mean_frequency_cm-1": 343, "mean_frequency_by_element_cm-1": {"Sr": 140, "Co": 338, "O": 427}, "debye_temperature_of_the_mean_frequency_K": 659, "widest_gap_cm-1": 0, "zero_point_energy_meV_per_atom": 63.9, "vibrational_free_energy_meV_per_atom": {"50 K": 64, "100 K": 62, "200 K": 53, "298 K": 36, "600 K": -53, "1000 K": -226}, "vibrational_entropy_J_per_K_mol_atoms": {"50 K": 1.4, "100 K": 5.1, "200 K": 13.1, "298 K": 20.0, "600 K": 35.2, "1000 K": 47.4}, "isochoric_heat_capacity_J_per_K_mol_atoms": {"50 K": 3.1, "100 K": 8.0, "200 K": 15.4, "298 K": 19.4, "600 K": 23.3, "1000 K": 24.3}, "isochoric_specific_heat_at_298_K_J_per_g_K": 0.475, "mean_on_site_force_constant_N_per_m": {"Sr": 118, "Co": 492, "O": 192}, "rms_displacement_along_one_axis_at_298_K_Å": {"Sr": 0.082, "Co": 0.064, "O": 0.087}, "rms_displacement_along_one_axis_at_0_K_Å": {"Sr": 0.04, "Co": 0.035, "O": 0.056}, "rms_displacement_by_axis_at_298_K_Å": {"Sr": {"a": 0.087, "b": 0.078, "c": 0.083}, "Co": {"a": 0.062, "b": 0.064, "c": 0.065}, "O": {"a": 0.084, "b": 0.089, "c": 0.086}}}, "structure": {"cell": {"a": 9.965, "b": 9.523, "c": 6.892, "beta": 93.07}, "sites": [["Sr", "2a", 0, 0, 0], ["Sr", "2b", 0, 0.8281, 0.5], ["Sr", "4c", 0.1531, 0.2977, 0.8125], ["Sr", "4c", 0.1815, 0.4617, 0.3575], ["Co", "2a", 0, 0.6371, 0], ["Co", "4c", 0.0984, 0.1423, 0.4008], ["Co", "4c", 0.2036, 0.6414, 0.7998], ["O", "2b", 0, 0.2971, 0.5], ["O", "4c", 0.0408, 0.5372, 0.78], ["O", "4c", 0.077, 0.064, 0.6544], ["O", "4c", 0.0819, 0.7832, 0.8515], ["O", "4c", 0.1231, 0.2301, 0.1557], ["O", "4c", 0.1891, 0.6048, 0.059], ["O", "4c", 0.193, 0.99, 0.2865], ["O", "4c", 0.2218, 0.7085, 0.5404]], "relaxed_in": "r²SCAN+U (U = 2.3 eV on Co)", "starting_structure": "a calculated one from the Materials Project"}, "ground_state": {"method": "r²SCAN+U", "program": "dft", "energy_above_hull_meV_per_atom": 0, "magnetic_order": "ferrimagnetic", "kind_of_order_is_decided_in_this_method": false}, "notes_on_the_results": {"notes": ["The optical frequencies at Γ are without the shift of the longitudinal modes, which takes none above the highest.", "The zone's boundary is listed only where a wave doubles the cell. The softest mode there has 45% of its kinetic energy on O, 33% on Co and 21% on Sr. O moves furthest.", "The spectrum has no gap wider than 6 cm⁻¹.", "Its d or f orbitals are ordered, and how its modes split depends on which of their states the search found.", "The remaining notes are on the crystal's structure and ground state.", "The crystal's relaxation began in space group R32 with 26 atoms in the primitive cell, and didn't keep that symmetry.", "The magnetic order is undecided, since the lowest states are too close to rank with confidence."]}, "run_times": {"this_property": ["r²SCAN+U single point, 358 runs (spin-polarised): from 61 s (26 atoms, 96 k-points) to 7.1 min (52 atoms, 48 k-points) on 16 vCPUs, summing to 17 h.", "PBEsol+U single point, 2 runs (26 atoms, 32 k-points, spin-polarised): 36 to 48 s each on 4 vCPUs (AMD EPYC).", "PBEsol+U single point (26 atoms, 128 k-points, spin-polarised): 49 s on 16 vCPUs (AMD EPYC).", "PBEsol+U search for the lowest filling of the orbitals (26 atoms, 12 k-points, spin-polarised, light settings): 3.1 min on 4 vCPUs (AMD EPYC).", "PBEsol+U relaxation, 2 runs (26 atoms, spin-polarised): 48 s (128 k-points, 2 steps) and 65 s (54 k-points, 8 steps) on 16 vCPUs (AMD EPYC).", "PBEsol+U single point with band energies, 2 runs (26 atoms, 128 k-points, spin-polarised): 91 s (bands at 130 k-points) and 95 s (bands at 27 k-points) on 16 vCPUs.", "PBEsol+U DFPT permittivity and Born charges with their ground state (26 atoms, 128 k-points, 128-point k-mesh for the field's response in a reduced basis, spin-polarised): 11 min on 32 vCPUs (AMD EPYC).", "phonopy, phonon spectrum and thermal properties from given force constants (26 atoms): 9 s on 4 vCPUs (AMD EPYC).", "phonopy, phonon density of states from given force constants (26 atoms): 4 s on 4 vCPUs (AMD EPYC).", "phonopy, phonon dispersion from given force constants (26 atoms): 2 s on 4 vCPUs (AMD EPYC).", "Together these used 277 vCPU-hours."]}}